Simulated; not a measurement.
{"formula": "Y3Mg3PtCuAu", "space_group": "P-6", "property": "optical response and colour of a metal", "method": {"name": "r²SCAN", "program": "dft", "known_error": "In our tests on 21 metals, its reflectance near 633 nm missed the measured one by 4 percentage points in the median, but by 19 to 28 in copper, TiN and AuAl₂, and in an earlier test by 38 in VN."}, "notes": ["The spectrum is that of independent particles, without local fields or spin–orbit coupling. The free electrons' damping isn't calculated, but taken as 0.1 eV. The transitions between bands are smeared by 0.1 eV, and their lifetimes, which would smooth peaks and dips, are left out.", "A reflectance is a flat surface's at normal incidence, and the colour is that of its mirror reflection in daylight. They and ε are means over polarisations. The film is free-standing and has that mean ε, and the sunlight is AM1.5G. The sphere is far smaller than the wavelength, and a value for a range is a mean over photon energy.", "The lowest plasmon is taken as the first energy at which ε₁ rises through zero with an ε₂ under 2, or under 5 if that zero is sharp. The strongest peak of energy loss can lie far higher. Over 8 eV ε₁ often grazes zero, so the plasmon can be many eV wide, and another zero could have counted. Its energy hasn't been tested against measurement."], "values": {"unscreened_plasma_energy_of_free_electrons_eV": 3.97, "least_unscreened_plasma_energy_over_polarisations_eV": 3.37, "polarisation_of_plasmon_and_onset": "along c", "lowest_plasmon_eV": 12.45, "interband_onset_eV": null, "reflectance_percent": {"450 nm": 55, "550 nm": 61, "633 nm": 63, "650 nm": 63}, "permittivity_at_633_nm": {"ε1": -8.4, "ε2": 18}, "interband_ε2": {"0.5 eV": 84, "0.75 eV": 53, "1 eV": 30, "1.25 eV": 22, "1.5 eV": 20, "2 eV": 17, "3 eV": 8.1, "5 eV": 6.2}, "plasmonic_quality_−ε1/ε2_at_633_nm": 0.48, "colour_CIELAB": {"L*": 83, "a*": -2, "b*": 5, "C*": 6}, "sunlight_absorbed_by_an_opaque_piece_percent": 35, "daylight_through_a_10_nm_film_percent": 28, "width_of_hyperbolic_range_eV": 0.0, "absorption_of_a_small_sphere_in_water_um2_per_um3": {"400 to 700 nm": 24, "700 to 1350 nm": 5.6}, "mean_interband_ε2_from_800_to_2500_nm": 38}, "structure": {"cell": {"a": 7.574, "c": 3.938}, "sites": [["Y", "3j", 0.3213, 0.075, 0], ["Mg", "3k", 0.0915, 0.6659, 0.5], ["Pt", "1b", 0, 0, 0.5], ["Cu", "1c", "1/3", "2/3", 0], ["Au", "1f", "2/3", "1/3", 0.5]], "relaxed_in": "r²SCAN", "starting_structure": "a calculated one from the Open Quantum Materials Database"}, "ground_state": {"method": "r²SCAN", "program": "dft", "energy_above_hull_meV_per_atom": 0, "magnetic_order": "none"}, "notes_on_the_results": {"notes": ["The free electrons' plasma energy is 3.97 eV (3.4 across c and 5.0 along c). The plasmon is given for light polarised along c, where the crystal conducts best. That polarisation's ε₁ first rises through zero at 4.87 eV, but with an ε₂ of 5.7 that is too damped to count as a plasmon. The lowest zero that is sharp, or has little loss, is the plasmon at 12.45 eV.", "Up to 8 eV, the mean ε₂ of the transitions between bands has a local peak of 6.2 at 5.0 eV. For light polarised along c, the ε₂ of the transitions between bands is already over 1 at 0.3 eV, the lowest energy that is looked at, so no onset is given. A clear window, in which it stays under 1 just above the plasmon, is looked for only where the plasmon lies under 5 eV.", "Between 0.5 and 5 eV, a small sphere of it in water absorbs with its most prominent peak at 4.04 eV, where its cross-section for each volume is 79 μm² per μm³ and ε is −1.7 + 4.4i for the polarisation that absorbs most. The sphere's plasmon needs ε₁ near −3.5 and a small ε₂.", "From 4.45 eV to 4.71 eV, ε₁ is negative for one polarisation and positive for another, and that is the widest of several such stretches. But to count as hyperbolic it has to be larger in size than ε₂ in both, and no such range is 0.05 eV wide. Within that stretch it comes nearest at 4.50 eV, where ε is 0.20 + 4.8i across c and −0.21 + 5.7i along c."]}, "run_times": {"this_property": ["r²SCAN single point with independent-particle optics (9 atoms, 396 k-points, 138 bands, k·p interpolation between the k-points): 1.7 min on 4 vCPUs (AMD EPYC)."]}}